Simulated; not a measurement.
{"material": "amorphous Hf₀.₇Ta₀.₃O₁.₃₁N₀.₅₆ on monolayer MoS₂", "family": "amorphous insulators on monolayer channels", "design": {"channel": "MoS2", "host": "Hf", "guest": "Ta", "share": 0.3, "nitrogen": 0.3}, "what": "one periodic stack of amorphous Hf₀.₇Ta₀.₃O₁.₃₁N₀.₅₆ and monolayer MoS₂, with two interfaces", "formula": "Hf28Mo12Ta12H8N24O54S24", "method": "A stack is periodic, with one perfect trigonal prismatic sheet of 12 formula units between the two faces of a film of the insulator. The film was melted and quenched alone by the learned potential PET-MAD, with every mass set to 25 u, and four hydrogens on each face, which extra anions balance (two H₂O in an oxide). Restraints kept it within 21 Å, the anions apart, and each hydrogen on an anion near its face. That potential, with D3's dispersion, laid the sheet on the film and set the stack's height. Then r²SCAN+rVV10 relaxed its atoms for up to about eight steps at Γ, and r²SCAN at one other k-point lined up the sheet and the film's middle by the potentials at their atoms. The insulator's edges are medians over 6 cells of the glass alone, which PET-MAD quenched and r²SCAN relaxed. They are from PBE0 with 1/ε∞ of exact exchange, in one snapshot of PET-MAD's zero-point and 300 K vibrations. The sheet is cut from the 2H crystal, as r²SCAN+rVV10 relaxes that. Its edges are the free sheet's in HSE06, each moved as spin–orbit coupling moves r²SCAN's. The code is our DFT code, but for the crystal, the spin–orbit shifts and the glass's ε∞, which are VASP's.", "check_against_measurements": {"summary": "This method failed its check, against 20 barriers for holes by photoemission on MoS₂ and WS₂ of one or more layers. A change of insulator was 1.31 eV off (root mean square), where 0.5 was allowed and predicting no change gives 1.28. The values were 1.0 eV off, and the worst, one each of TiO₂ and ZnO, 2.5 eV. Three changes of channel on silica were 0.95 eV off, against 0.57. Six conduction edges by internal photoemission were from 0.4 eV too low to 1.4 eV too high. These figures are from before hydrogen was tethered to the anions in the melt. The channel's gap, which the barrier for electrons subtracts, is unchecked, as are the density, the permittivity and the bonds.", "properties": {}}, "caveats": ["The barriers rest on the dipoles of the film's faces, which the potential and the assumed amount of hydrogen set, and the standard errors leave that out. The potential feels no long-range field, and nothing keeps a film unpolarised. So a stack's barriers are for the film's middle, between faces whose own can differ by 2 eV. An insulator that is grown on a sheet may meet it quite differently, and its screening of the sheet's gap isn't included.", "A stack has a gap if r²SCAN gives it over 0.3 eV at its one k-point. The others are averaged in, and the mean is unsound if they are the majority.", "By our own rule, a cell is partly crystallised if its cations' strongest Bragg peak is over half a perfect crystal's. Glassy ones have 0.15 to 0.4 of it, and some lie between.", "The hybrid's gaps of these glasses can miss those of real films by about 2 eV either way. Silica's is 9.9 eV against a measured 8.9 (Afanas'ev and Stesmans, 2000).", "The quick quench leaves defects in some films, such as molecules of water, or silicon with under four anions."], "against_photoemission": "This very pair wasn't compared. In the check's HfO₂ on multilayer MoS₂, the barrier for holes is 0.19 eV above the median of 2 series of measurements (whose values span 0.2 eV). Nitrogen moves the valence edge, and this design may miss by another amount.", "this_stack": {"electron_barrier_ev": 1.137, "hole_barrier_ev": 0.757, "r2scan_gap_at_one_k_point_ev": 2.128}, "mean_of_all_stacks": {"electron_barrier_ev": 1.289, "hole_barrier_ev": 0.604, "percent_with_a_gap": 100.0}, "partly_crystallised": false, "strongest_bragg_peak_of_the_cations": 0.385, "closest_pair_across_without_hydrogen": {"atoms": "S–O", "angstrom": 2.83}, "hydrogens_on_no_anion": 0, "oxygens_with_two_or_more_hydrogens": 0, "quench_ps": 13.8, "structure_from_learned_potential": {"lattice_angstrom": [[11.0, 0.0, 0.0], [-5.5, 9.526, 0.0], [0.0, 0.0, 26.252]], "sites_fractional": [["Mo", 0.154, 0.651, 0.0525], ["S", 0.8203, 0.3176, 0.9929], ["S", 0.8215, 0.3179, 0.1112], ["Mo", 0.3239, 0.9852, 0.0536], ["S", 0.988, 0.6516, 0.9933], ["S", 0.9874, 0.6501, 0.1119], ["Mo", 0.156, 0.1515, 0.0528], ["S", 0.8204, 0.8157, 0.9941], ["S", 0.8211, 0.8177, 0.1122], ["Mo", 0.3218, 0.4838, 0.0523], ["S", 0.9885, 0.15, 0.9933], ["S", 0.988, 0.1518, 0.1113], ["Mo", 0.4886, 0.8171, 0.0527], ["S", 0.1547, 0.4847, 0.9931], ["S", 0.1521, 0.4826, 0.1103], ["Mo", 0.489, 0.3181, 0.0526], ["S", 0.1578, 0.9842, 0.995], ["S", 0.1556, 0.9851, 0.1124], ["Mo", 0.6545, 0.6498, 0.053], ["S", 0.3222, 0.3173, 0.9933], ["S", 0.3224, 0.3185, 0.1119], ["Mo", 0.8211, 0.9836, 0.0526], ["S", 0.489, 0.6504, 0.9934], ["S", 0.4882, 0.6507, 0.1118], ["Mo", 0.6549, 0.1515, 0.0523], ["S", 0.3217, 0.8178, 0.9939], ["S", 0.3218, 0.8167, 0.1121], ["Mo", 0.821, 0.484, 0.0523], ["S", 0.4883, 0.1515, 0.9935], ["S", 0.4904, 0.1531, 0.1122], ["Mo", 0.9881, 0.8171, 0.0531], ["S", 0.6548, 0.4845, 0.9932], ["S", 0.6553, 0.4842, 0.1119], ["Mo", 0.9864, 0.3167, 0.0517], ["S", 0.6546, 0.9839, 0.9933], ["S", 0.6551, 0.9851, 0.1116], ["Hf", 0.3696, 0.7239, 0.7164], ["O", 0.2184, 0.7103, 0.6319], ["N", 0.0718, 0.8307, 0.7985], ["Ta", 0.7018, 0.8249, 0.5451], ["Ta", 0.0469, 0.7382, 0.74], ["O", 0.1131, 0.3159, 0.4465], ["Hf", 0.7808, 0.5196, 0.6687], ["Hf", 0.9787, 0.8924, 0.6428], ["N", 0.3956, 0.7696, 0.2891], ["O", 0.8388, 0.1625, 0.4286], ["Ta", 0.1208, 0.5127, 0.6288], ["O", 0.9027, 0.6833, 0.6141], ["Hf", 0.851, 0.346, 0.7398], ["O", 0.6291, 0.554, 0.7739], ["N", 0.2102, 0.455, 0.3288], ["N", 0.7179, 0.0313, 0.8444], ["Hf", 0.472, 0.5554, 0.621], ["O", 0.1845, 0.6856, 0.7441], ["N", 0.2825, 0.5193, 0.5866], ["O", 0.512, 0.5675, 0.2914], ["O", 0.7124, 0.4118, 0.5973], ["O", 0.5907, 0.7927, 0.3791], ["O", 0.2834, 0.0955, 0.873], ["O", 0.3258, 0.6735, 0.3944], ["O", 0.9586, 0.6311, 0.5075], ["O", 0.0066, 0.9431, 0.9018], ["O", 0.0355, 0.2912, 0.6402], ["N", 0.4089, 0.1503, 0.6422], ["O", 0.3183, 0.3365, 0.6427], ["O", 0.8355, 0.0611, 0.5258], ["O", 0.8138, 0.9093, 0.6125], ["O", 0.0016, 0.0511, 0.8036], ["O", 0.5808, 0.7817, 0.4852], ["O", 0.3041, 0.3979, 0.833], ["O", 0.9535, 0.473, 0.6711], ["Hf", 0.2973, 0.9335, 0.6304], ["Ta", 0.9572, 0.8657, 0.3789], ["O", 0.294, 0.2965, 0.7412], ["O", 0.3674, 0.4524, 0.4903], ["Ta", 0.5215, 0.8977, 0.8443], ["N", 0.0104, 0.5134, 0.4087], ["O", 0.7508, 0.8238, 0.7937], ["O", 0.4189, 0.1733, 0.4313], ["O", 0.139, 0.0454, 0.477], ["Ta", 0.6375, 0.932, 0.6436], ["N", 0.4717, 0.9343, 0.6756], ["N", 0.5363, 0.3835, 0.8467], ["Ta", 0.7196, 0.479, 0.818], ["Hf", 0.6354, 0.6488, 0.3506], ["N", 0.6621, 0.311, 0.7052], ["O", 0.0779, 0.0966, 0.6728], ["Ta", 0.2459, 0.0051, 0.4235], ["O", 0.419, 0.9897, 0.5662], ["O", 0.7496, 0.9307, 0.7067], ["O", 0.8001, 0.3591, 0.813], ["N", 0.8881, 0.9502, 0.4211], ["Hf", 0.5367, 0.0942, 0.7287], ["Hf", 0.8298, 0.0332, 0.7757], ["O", 0.7015, 0.3522, 0.4135], ["Hf", 0.1774, 0.6955, 0.4331], ["O", 0.2884, 0.8839, 0.3829], ["Ta", 0.9302, 0.2175, 0.5778], ["Hf", 0.7915, 0.0207, 0.3662], ["Hf", 0.853, 0.5479, 0.4311], ["O", 0.4932, 0.7234, 0.8669], ["O", 0.138, 0.8791, 0.6857], ["O", 0.4632, 0.6513, 0.7636], ["Hf", 0.4342, 0.8588, 0.5143], ["O", 0.6244, 0.055, 0.3604], ["Hf", 0.4919, 0.3698, 0.4646], ["O", 0.4293, 0.9691, 0.8809], ["O", 0.2248, 0.4974, 0.6893], ["Hf", 0.2553, 0.1855, 0.585], ["Ta", 0.3394, 0.5667, 0.2819], ["Hf", 0.6611, 0.7101, 0.7227], ["O", 0.9927, 0.2573, 0.7424], ["Hf", 0.6569, 0.1641, 0.4376], ["Hf", 0.3429, 0.2394, 0.8195], ["O", 0.7249, 0.1357, 0.7498], ["N", 0.4266, 0.2672, 0.5402], ["N", 0.5245, 0.7215, 0.667], ["O", 0.7507, 0.1294, 0.6183], ["O", 0.1476, 0.028, 0.3688], ["O", 0.8636, 0.7453, 0.7019], ["N", 0.0111, 0.4116, 0.5591], ["O", 0.8136, 0.6397, 0.8563], ["Hf", 0.0519, 0.3624, 0.3794], ["Hf", 0.9924, 0.1201, 0.4737], ["O", 0.5075, 0.9565, 0.4487], ["Hf", 0.4568, 0.306, 0.695], ["O", 0.8146, 0.6498, 0.3735], ["N", 0.5203, 0.5152, 0.4067], ["O", 0.8689, 0.8123, 0.5223], ["Hf", 0.4856, 0.56, 0.828], ["Hf", 0.0642, 0.8482, 0.5142], ["O", 0.87, 0.5511, 0.7487], ["N", 0.8284, 0.8673, 0.3224], ["O", 0.6897, 0.4997, 0.4853], ["Hf", 0.7821, 0.5846, 0.5523], ["N", 0.5918, 0.516, 0.6743], ["O", 0.4652, 0.8993, 0.7757], ["Ta", 0.1423, 0.2785, 0.6998], ["N", 0.2769, 0.6443, 0.4924], ["N", 0.1398, 0.9569, 0.5857], ["N", 0.1033, 0.2234, 0.547], ["O", 0.6547, 0.2014, 0.511], ["O", 0.2571, 0.8799, 0.4854], ["Hf", 0.9294, 0.8563, 0.8352], ["O", 0.2803, 0.5067, 0.2152], ["N", 0.9373, 0.1932, 0.3315], ["N", 0.0445, 0.7945, 0.4284], ["Hf", 0.5553, 0.2105, 0.5731], ["Ta", 0.2, 0.4514, 0.5238], ["O", 0.4195, 0.1648, 0.7612], ["Hf", 0.4529, 0.8635, 0.3598], ["Hf", 0.4422, 0.6264, 0.4419], ["N", 0.625, 0.634, 0.567], ["N", 0.5622, 0.8608, 0.5765], ["H", 0.8384, 0.8662, 0.2838], ["H", 0.2049, 0.4645, 0.1908], ["H", 0.4261, 0.8245, 0.2558], ["H", 0.9864, 0.2001, 0.298], ["H", 0.1879, 0.0359, 0.8863], ["H", 0.7478, 0.1324, 0.8545], ["H", 0.9925, 0.0158, 0.916], ["H", 0.3702, 0.0166, 0.88]]}, "structure_after_r2scan": {"lattice_angstrom": [[11.0, 0.0, 0.0], [-5.5, 9.526, 0.0], [0.0, 0.0, 26.252]], "sites_fractional": [["Mo", 0.1396, 0.6021, 0.0508], ["S", 0.8055, 0.2682, 0.9909], ["S", 0.8061, 0.2687, 0.1102], ["Mo", 0.3076, 0.935, 0.0518], ["S", 0.9732, 0.6024, 0.9911], ["S", 0.9728, 0.6016, 0.1102], ["Mo", 0.1405, 0.1017, 0.0512], ["S", 0.8064, 0.7679, 0.9913], ["S", 0.8062, 0.7683, 0.1103], ["Mo", 0.3063, 0.4347, 0.0508], ["S", 0.9732, 0.1027, 0.9923], ["S", 0.9725, 0.1016, 0.1102], ["Mo", 0.4728, 0.7675, 0.0507], ["S", 0.1396, 0.4353, 0.9912], ["S", 0.138, 0.4339, 0.1094], ["Mo", 0.4731, 0.2687, 0.0512], ["S", 0.1429, 0.935, 0.9926], ["S", 0.1399, 0.9349, 0.1109], ["Mo", 0.6398, 0.6016, 0.0507], ["S", 0.3065, 0.2681, 0.9914], ["S", 0.3065, 0.2688, 0.1106], ["Mo", 0.8058, 0.9343, 0.0507], ["S", 0.4728, 0.6007, 0.9911], ["S", 0.4734, 0.6013, 0.1102], ["Mo", 0.6397, 0.1018, 0.0509], ["S", 0.3064, 0.7687, 0.9915], ["S", 0.3067, 0.7671, 0.1107], ["Mo", 0.8063, 0.4352, 0.0506], ["S", 0.4728, 0.1022, 0.992], ["S", 0.4743, 0.1026, 0.1109], ["Mo", 0.9734, 0.7687, 0.0509], ["S", 0.6393, 0.4347, 0.9912], ["S", 0.6403, 0.4356, 0.1103], ["Mo", 0.972, 0.2685, 0.0506], ["S", 0.639, 0.9345, 0.9912], ["S", 0.6393, 0.9344, 0.1102], ["Hf", 0.3729, 0.7396, 0.7156], ["O", 0.2321, 0.7265, 0.6376], ["N", 0.0752, 0.8432, 0.7989], ["Ta", 0.707, 0.8385, 0.5448], ["Ta", 0.0514, 0.7511, 0.7403], ["O", 0.1193, 0.3321, 0.4458], ["Hf", 0.7864, 0.5362, 0.6687], ["Hf", 0.982, 0.9065, 0.6436], ["N", 0.3945, 0.7837, 0.2904], ["O", 0.8426, 0.1786, 0.429], ["Ta", 0.1274, 0.5279, 0.6303], ["O", 0.9085, 0.6977, 0.6142], ["Hf", 0.8573, 0.3607, 0.7409], ["O", 0.6343, 0.5688, 0.7739], ["N", 0.2137, 0.4729, 0.328], ["N", 0.722, 0.0379, 0.8449], ["Hf", 0.4782, 0.5708, 0.6216], ["O", 0.189, 0.6985, 0.7456], ["N", 0.2878, 0.5359, 0.5874], ["O", 0.5129, 0.5799, 0.2914], ["O", 0.7168, 0.4265, 0.5975], ["O", 0.5917, 0.8053, 0.3802], ["O", 0.2906, 0.097, 0.8734], ["O", 0.3272, 0.6867, 0.3951], ["O", 0.9653, 0.6489, 0.5074], ["O", 0.0086, 0.9508, 0.903], ["O", 0.045, 0.309, 0.6404], ["N", 0.4127, 0.1671, 0.6415], ["O", 0.3232, 0.3523, 0.6445], ["O", 0.8425, 0.0807, 0.5263], ["O", 0.8179, 0.9234, 0.6123], ["O", 0.009, 0.0647, 0.8053], ["O", 0.5869, 0.8, 0.4857], ["O", 0.3028, 0.3998, 0.835], ["O", 0.9588, 0.4884, 0.6719], ["Hf", 0.3031, 0.9516, 0.6315], ["Ta", 0.9594, 0.8807, 0.3793], ["O", 0.2994, 0.3102, 0.7428], ["O", 0.3729, 0.47, 0.4903], ["Ta", 0.527, 0.9002, 0.8447], ["N", 0.0146, 0.5296, 0.4101], ["O", 0.7578, 0.8389, 0.7935], ["O", 0.4229, 0.1908, 0.4315], ["O", 0.1413, 0.06, 0.4768], ["Ta", 0.6432, 0.9482, 0.6436], ["N", 0.4798, 0.9529, 0.6766], ["N", 0.5375, 0.3889, 0.8432], ["Ta", 0.7248, 0.4925, 0.8175], ["Hf", 0.6387, 0.665, 0.3496], ["N", 0.6666, 0.3247, 0.7071], ["O", 0.083, 0.1108, 0.6731], ["Ta", 0.2501, 0.0217, 0.4234], ["O", 0.421, 0.0042, 0.5671], ["O", 0.7592, 0.9464, 0.7068], ["O", 0.8094, 0.3763, 0.814], ["N", 0.8908, 0.966, 0.4217], ["Hf", 0.5441, 0.1066, 0.7317], ["Hf", 0.8392, 0.0485, 0.7757], ["O", 0.7072, 0.3682, 0.4122], ["Hf", 0.1813, 0.7112, 0.434], ["O", 0.2913, 0.8992, 0.3834], ["Ta", 0.9364, 0.2344, 0.5784], ["Hf", 0.7951, 0.0372, 0.3663], ["Hf", 0.8561, 0.5643, 0.431], ["O", 0.4999, 0.7258, 0.8674], ["O", 0.1413, 0.8924, 0.6862], ["O", 0.4656, 0.6632, 0.7633], ["Hf", 0.4414, 0.8789, 0.5142], ["O", 0.6264, 0.0692, 0.36], ["Hf", 0.4957, 0.3863, 0.4646], ["O", 0.4326, 0.9662, 0.8828], ["O", 0.2304, 0.5111, 0.6904], ["Hf", 0.2585, 0.202, 0.5857], ["Ta", 0.3423, 0.5827, 0.2807], ["Hf", 0.6653, 0.7253, 0.7233], ["O", 0.9992, 0.2719, 0.7424], ["Hf", 0.6599, 0.18, 0.4362], ["Hf", 0.3404, 0.2421, 0.8199], ["O", 0.7329, 0.1519, 0.7525], ["N", 0.4295, 0.2832, 0.5408], ["N", 0.5308, 0.7377, 0.6673], ["O", 0.7599, 0.1471, 0.6204], ["O", 0.15, 0.042, 0.369], ["O", 0.8676, 0.7568, 0.702], ["N", 0.0175, 0.43, 0.5605], ["O", 0.8135, 0.6512, 0.8574], ["Hf", 0.0578, 0.3811, 0.3796], ["Hf", 0.9958, 0.1368, 0.4732], ["O", 0.5102, 0.9706, 0.4474], ["Hf", 0.4632, 0.3197, 0.6966], ["O", 0.8178, 0.6658, 0.3733], ["N", 0.5278, 0.5338, 0.4074], ["O", 0.8743, 0.8282, 0.5231], ["Hf", 0.483, 0.5631, 0.8264], ["Hf", 0.0705, 0.866, 0.5149], ["O", 0.8733, 0.5643, 0.7492], ["N", 0.8292, 0.8839, 0.3229], ["O", 0.6939, 0.5098, 0.4862], ["Hf", 0.7884, 0.5993, 0.5521], ["N", 0.5965, 0.53, 0.675], ["O", 0.4729, 0.9108, 0.7766], ["Ta", 0.1501, 0.2937, 0.7002], ["N", 0.2849, 0.6644, 0.4935], ["N", 0.1438, 0.9729, 0.5866], ["N", 0.1104, 0.2431, 0.5466], ["O", 0.6529, 0.2113, 0.5102], ["O", 0.2617, 0.8982, 0.4854], ["Hf", 0.9318, 0.8665, 0.8358], ["O", 0.278, 0.527, 0.2134], ["N", 0.9403, 0.211, 0.3319], ["N", 0.047, 0.8097, 0.4284], ["Hf", 0.5581, 0.2258, 0.5732], ["Ta", 0.2058, 0.4697, 0.5243], ["O", 0.4187, 0.1718, 0.7608], ["Hf", 0.4551, 0.8779, 0.3609], ["Hf", 0.4477, 0.644, 0.4421], ["N", 0.6304, 0.6486, 0.5671], ["N", 0.5709, 0.8818, 0.5765], ["H", 0.8438, 0.8877, 0.2845], ["H", 0.1898, 0.4591, 0.1986], ["H", 0.4221, 0.8393, 0.2572], ["H", 0.9909, 0.2226, 0.2983], ["H", 0.1967, 0.038, 0.8877], ["H", 0.749, 0.1367, 0.8572], ["H", 0.0019, 0.0304, 0.9147], ["H", 0.3759, 0.0163, 0.8804]]}, "definitions": "The barrier for holes is the channel's valence edge less the insulator's, and that for electrons is the insulator's conduction edge less the channel's. By our own rule, the glass's valence edge passes over one filled level for every 20 anions, which in oxides usually puts it 0.2 to 0.7 eV under the highest, and with nitrogen can put it further. Its conduction edge passes over up to as many empty levels that are spread over fewer than ten atoms.", "run_times": ["r²SCAN and HSE06 on the channel in our DFT code, 2 runs (3 to 12 atoms): 8 to 30 s each on 16 vCPUs (AMD EPYC, Intel Xeon).", "melt, quench and vibrations of the glass with PET-MAD, 6 runs (106 atoms): 1,118 to 2,559 s each on 4 vCPUs (AMD EPYC, Intel Xeon).", "r²SCAN relaxation of the glass in our DFT code, 6 runs (106 atoms): 169 to 480 s each on 16 vCPUs (AMD EPYC).", "levels of the glass in our DFT code, once with HSE06 and twice with dielectric-dependent PBE0, 6 runs (106 atoms): 411 to 628 s each on 16 vCPUs (AMD EPYC).", "melt and quench of the film with PET-MAD, 16 runs (126 atoms): 1,849 to 2,715 s each on 4 vCPUs (AMD EPYC).", "relaxation of the sheet on the film with PET-MAD and D3, 16 runs (162 atoms): 341 to 681 s each on 4 vCPUs (AMD EPYC, Intel Xeon).", "r²SCAN+rVV10 relaxation of the stack in our DFT code, 16 runs (162 atoms): 91 to 191 s each on 16 vCPUs (AMD EPYC)."]}